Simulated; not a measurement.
{"formula": "Ca2Ni3CuGa4", "space_group": "P-4m2", "property": "orbital make-up of the electronic states", "method": {"name": "r²SCAN, with Löwdin's projections of the states", "program": "our DFT code", "known_error": "In our tests on 61 crystals, our DFT code and VASP agreed within 0.05 eV on a centre and 1 point on a share nine times in ten, but another choice of orbitals often changes a share by 10 to 60% of itself, and typically moves a centre by 0.1 eV, or by 0.3 for an early metal's d and 0.7 for a metal's p."}, "notes": ["Our DFT code projects the states on free atoms' orbitals, made orthogonal by Löwdin's method, and our own script averages over energy, so counts and shares are approximate.", "A shell's centre is the mean energy of the middle 80% of its filled states, over all its element's atoms, and its marks are the means around their 10% and 90% points. Its count includes its share of the bonds, so a formally empty shell has one too.", "Energies are from the Fermi level, and states are counted down to −12 eV, or −17 for Ga 4s and Ga 4p. A shell may have gaps between its marks, so its centre is a mean and needn't be a level. Weight in a distant band can pull a mark far out, and the centre too.", "Densities of states are of both spins, and are converged to about 5%, except beside narrow peaks and in dips. Those at the Fermi level are averaged over about 0.1 eV, so beside a steep edge they take in its tail.", "The rest of the states lies in shells that aren't named, such as most elements' outer s, or in no orbital, as between the atoms. Most metals' empty p shells aren't projected on, so their neighbours' counts and shares take in part of that weight.", "The empty d shell of Ca is projected on for the shares, and not for the counts.", "The d shell of Ca is wide enough to take in part of the neighbours' states, so its weight at the Fermi level can be too high."], "values": {"filled_shells": {"Ni 3d": {"electrons_per_atom": 8.9, "centre_eV": -1.82, "lower_mark_eV": -2.9, "upper_mark_eV": -1.0}, "Cu 3d": {"electrons_per_atom": 9.7, "centre_eV": -3.49, "lower_mark_eV": -4.1, "upper_mark_eV": -2.5}, "Ga 4s": {"electrons_per_atom": 1.4, "centre_eV": -6.59, "lower_mark_eV": -8.8, "upper_mark_eV": -2.4}, "Ga 4p": {"electrons_per_atom": 2.6, "centre_eV": -2.79, "lower_mark_eV": -6.2, "upper_mark_eV": -0.5}}, "states_at_the_fermi_level_per_eV_per_atom": 0.51, "mean_states_per_eV_per_atom_in_ranges_from_the_fermi_level": {"−1.5 to 0 eV": 0.7, "−0.3 to 0 eV": 0.54, "0 to 0.3 eV": 0.5, "0 to 1.5 eV": 0.43}, "shares_at_the_fermi_level_percent": {"Ga 4p": 37, "Ni 3d": 33, "Ca 3d": 15, "Ga 4s": 5, "Cu 3d": 2, "the rest": 8}, "states_at_the_fermi_level_per_eV_per_atom_of_its_element": {"Ca 3d": 0.38, "Ni 3d": 0.56, "Cu 3d": 0.11, "Ga 4s": 0.067, "Ga 4p": 0.47}}, "structure": {"cell": {"a": 4.216, "c": 9.389}, "sites": [["Ca", "2g", 0, 0.5, 0.2455], ["Ni", "1a", 0, 0, 0], ["Ni", "2g", 0, 0.5, 0.6249], ["Cu", "1b", 0.5, 0.5, 0], ["Ga", "1c", 0.5, 0.5, 0.5], ["Ga", "1d", 0, 0, 0.5], ["Ga", "2g", 0, 0.5, 0.8755]], "relaxed_in": "r²SCAN", "starting_structure": "a calculated one from the Alexandria database"}, "ground_state": {"method": "r²SCAN", "program": "our DFT code", "energy_above_hull_meV_per_atom": 51, "magnetic_order": "none"}, "notes_on_the_results": {"notes": ["Within 1.5 eV of the Fermi level the density of states, per eV and atom and averaged over about 0.1 eV, is highest (2.68) at the lower end of that range. Within 1.5 eV of the Fermi level it is lowest (0.34) at +1.20 eV."]}, "run_times": {"this_property": ["Our DFT code, r²SCAN single point with density of states, 2 runs (10 atoms, 324 k-points, 1,792-point k-mesh for the density of states): 29 to 32 s each on 16 vCPUs (AMD EPYC).", "Of these, the runs added for the analysis of the shells (methods run: r²SCAN) used 8.5 vCPU-minutes.", "Of these, the runs added for the analysis of the Fermi level (methods run: r²SCAN) used 7.7 vCPU-minutes.", "A calculation may also rest on runs that weren't added for it."]}}